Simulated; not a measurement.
{"formula": "VO(S2O7)(SO4)", "space_group": "P-1", "property": "relaxed structure and formation energy", "method": {"name": "r²SCAN+rVV10", "program": "dft", "known_error": "On crystals of molecules or chains in our tests, it missed measured formation enthalpies by 0.07 eV per atom and volumes by 3% on average. Its competing phases and elements may have used any of our builds. Put on one zero, their energies agreed within 0.13 meV per atom in nine of ten, but about one magnetic run in fifty ended in another state."}, "notes": ["The hull is built from a list of measured and predicted phases of these elements, in the same method. Most of those were relaxed by a learned potential and then loosely by DFT, which in a few left the potential's cell as it was.", "In our tests the cohesive energies of 22 transition metals missed by 0.4 eV per atom on average, and a compound carries its elements' errors in proportion.", "A label such as S1 counts that element's sites, in the structure's order.", "The formation energy is relative to bcc V, orthorhombic S₈ and O₂ molecules.", "Our list of phases has no other structure of this formula, so none was compared.", "By the formula's charges, its anions' p bands have holes, which r²SCAN+rVV10 tends to spread too far. A real crystal would probably trap those, on single anions or between two, and so have a wider gap.", "r²SCAN+rVV10 can choose the wrong magnetic order, or give one to a crystal that really has none."], "caution": "Some of these results are doubtful; see the notes after them.", "structure": {"cell": {"a": 5.075, "b": 8.559, "c": 9.418, "alpha": 83.07, "beta": 82.68, "gamma": 87.74}, "sites": [["V", "2i", 0.2384, 0.2739, 0.194], ["S", "2i", 0.1492, 0.2106, 0.7387], ["S", "2i", 0.2258, 0.6936, 0.0361], ["S", "2i", 0.305, 0.7132, 0.6111], ["O", "2i", 0.1091, 0.2058, 0.5924], ["O", "2i", -0.017, 0.244, 0.051], ["O", "2i", 0.0465, 0.6439, 0.6956], ["O", "2i", 0.1687, 0.7737, 0.1797], ["O", "2i", 0.2308, 0.5258, 0.0691], ["O", "2i", 0.2345, 0.1002, 0.2612], ["O", "2i", 0.2779, 0.3447, 0.7747], ["O", "2i", 0.2962, 0.8817, 0.5995], ["O", "2i", 0.2525, 0.0645, 0.8092], ["O", "2i", 0.362, 0.6386, 0.483], ["O", "2i", 0.4839, 0.7595, 0.9755], ["O", "2i", 0.4948, 0.3526, 0.2824]], "relaxed_in": "r²SCAN+rVV10", "before_relaxation": {"source": "a calculated one from the Alexandria database", "space_group": "P-1", "cell": {"a": 5.072, "b": 9.99, "c": 10.968, "alpha": 69.92, "beta": 80.09, "gamma": 79.49}, "sites": [["V", "2i", 0.2453, 0.2764, 0.203], ["S", "2i", 0.1521, 0.2073, 0.7892], ["S", "2i", 0.1766, 0.6773, 0.0109], ["S", "2i", 0.3246, 0.7194, 0.6171], ["O", "2i", 0.0411, 0.1842, 0.6865], ["O", "2i", 0.081, 0.2719, 0.0483], ["O", "2i", 0.0917, 0.6583, 0.7269], ["O", "2i", 0.1542, 0.7549, 0.1152], ["O", "2i", 0.2246, 0.5238, 0.071], ["O", "2i", 0.2681, 0.1096, 0.2817], ["O", "2i", 0.2832, 0.3347, 0.7537], ["O", "2i", 0.2831, 0.8743, 0.5729], ["O", "2i", 0.2871, 0.079, 0.8771], ["O", "2i", 0.3504, 0.648, 0.521], ["O", "2i", 0.4025, 0.7382, 0.916], ["O", "2i", 0.4329, 0.3417, 0.3028]]}}, "values": {"formation_energy_eV_per_atom": -1.422, "energy_above_hull_meV_per_atom": 50, "cohesive_energy_eV_per_atom": 4.44, "band_gap_eV": 0.23, "gap_is_direct": false, "least_direct_gap_eV": 0.24, "density_g_per_cm3": 2.8, "volume_Å3_per_atom": 12.58, "magnetic_order": "ferromagnetic", "kind_of_order_is_decided_in_this_method": false, "net_moment_μB_per_formula_unit": 1.0, "dimensions_of_bonding": 1, "is_polar": false, "nearest_neighbours_Å": {"S–O": 1.42, "V–O": 1.54}, "neighbours": {"V": "6 O (1 at 1.54, 4 at 1.82 to 2.03 and 1 at 2.33 Å) [VO₆ octahedron, uneven bonds, angles 80 to 102°]", "S1": "4 O (3 at 1.42 to 1.45 and 1 at 1.70 Å)", "S2 and S3": "4 O at 1.42 to 1.58 Å", "O1, O7, O8, O9 and O10": "1 S at 1.42 to 1.45 Å", "O2, O3, O11 and O12": "1 S at 1.47 to 1.56 Å and 1 V at 1.82 to 2.03 Å (S–O–V 134 to 150°)", "O4": "2 S at 1.58 and 1.70 Å (120° apart)", "O5": "1 S at 1.43 Å and 1 V at 2.33 Å (S–O–V 162°)", "O6": "1 V at 1.54 Å"}, "lowest_mixture_of_other_formulas": [{"formula": "SO3", "space_group": "P2_1/c", "share_of_atoms": 0.5, "formation_energy_eV_per_atom": -1.164, "structure_is_from": "the Materials Project"}, {"formula": "V2O3(SO4)2", "space_group": "P2_1/c", "share_of_atoms": 0.469, "formation_energy_eV_per_atom": -1.893, "structure_is_from": "the Materials Project"}, {"formula": "O2", "space_group": "C2/m", "share_of_atoms": 0.031, "formation_energy_eV_per_atom": -0.068, "structure_is_from": "the Materials Project"}], "energy_above_that_mixture_meV_per_atom": 50}, "notes_on_the_results": {"notes": ["DFT reaches this structure both by itself and after a learned potential has taken the relaxation's first steps. No distortion of lower symmetry was looked for, except any that an order of spins or orbitals brings, so the crystal may be unstable against one.", "The crystal's relaxation moved far from the starting structure.", "Through its 6 O, V shares corners with 5 S. Through its 4 O, S1 shares a corner with 1 S (S–O–S 120°). Through its 4 O, S2 shares corners with 3 V and 1 S (S–O–S 120°). Through its 4 O, S3 shares corners with 2 V.", "The strongest bonds, judged by their lengths, form chains, and the shortest contact between those is O–O at 2.65 Å.", "The magnetic order is undecided, since the lowest states are too close to rank with confidence.", "The gap depends on the order: in r²SCAN+rVV10 and on the same k-points, another state, with opposed spins and no net moment, has a gap that is 0.06 eV wider.", "The band gap is indirect, from a point near k = (0.19, 0.13, 0.37) to a point near k = (0.03, −0.07, 0.44). At their nearest, the two edges' k-points lie 0.26 Å⁻¹ apart. Both edges of the gap belong to the minority spin. The least direct gap within one spin lies at a point near k = (0.1, 0.06, 0.46). Here k is in the reciprocal axes of the conventional cell."]}, "run_times": {"relaxation_and_ground_state": ["The learned potential PET-OMat, first guess at the structure, which DFT may not use (32 atoms): 22 s on 4 vCPUs (AMD EPYC).", "r²SCAN+rVV10 single point, 48 runs: from 9 s (32 atoms, 54 k-points, light settings) to 70 s (64 atoms, 36 k-points, spin-polarised, light settings) on 16 vCPUs (AMD EPYC), summing to 26 min.", "r²SCAN+rVV10 relaxation, 12 runs: from 13 s (32 atoms, 24 k-points, spin-polarised, 2 steps) to 4.9 min (64 atoms, 45 k-points, spin-polarised, 27 steps) on 16 vCPUs (AMD EPYC), summing to 17 min.", "r²SCAN+rVV10 single point with band energies, 2 runs (32 atoms, 120 k-points, spin-polarised): 60 s (bands at 61 k-points) and 87 s (bands at 195 k-points) on 16 vCPUs (AMD EPYC).", "Together these used 12 vCPU-hours."]}}